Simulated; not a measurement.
{"formula": "LiNiZnGa", "space_group": "F-43m", "property": "orbital make-up of the electronic states", "method": {"name": "r²SCAN, with Löwdin's projections of the states", "program": "our DFT code", "known_error": "In our tests on 61 crystals, our DFT code and VASP agreed within 0.05 eV on a centre and 1 point on a share nine times in ten, but another choice of orbitals often changes a share by 10 to 60% of itself, and typically moves a centre by 0.1 eV, or by 0.3 for an early metal's d and 0.7 for a metal's p."}, "notes": ["Our DFT code projects the states on free atoms' orbitals, made orthogonal by Löwdin's method, and our own script averages over energy, so counts and shares are approximate.", "A shell's centre is the mean energy of the middle 80% of its filled states, over all its element's atoms, and its marks are the means around their 10% and 90% points. Its count includes its share of the bonds, so a formally empty shell has one too.", "In our tests against measurement (in arXiv:1505.05245 and arXiv:2007.11150), r²SCAN put the d states of Zn and Cd 1.6 to 3.2 eV too high.", "Energies are from the Fermi level, and states are counted down to −12 eV, or −17 for Zn 3d, Ga 4s and Ga 4p. A shell may have gaps between its marks, so its centre is a mean and needn't be a level. Weight in a distant band can pull a mark far out, and the centre too.", "Densities of states are of both spins, and are converged to about 5%, except beside narrow peaks and in dips. Those at the Fermi level are averaged over about 0.1 eV, so beside a steep edge they take in its tail.", "The rest of the states lies in shells that aren't named, such as most elements' outer s, or in no orbital, as between the atoms. Most metals' empty p shells aren't projected on, so their neighbours' counts and shares take in part of that weight."], "structure": {"cell": {"a": 5.815}, "sites": [["Li", "4a", 0, 0, 0], ["Ni", "4b", 0.5, 0.5, 0.5], ["Zn", "4c", 0.25, 0.25, 0.25], ["Ga", "4d", 0.75, 0.75, 0.75]], "relaxed_in": "r²SCAN", "starting_structure": "a calculated one from the Open Quantum Materials Database"}, "values": {"filled_shells": {"Ni 3d": {"electrons_per_atom": 9.0, "centre_eV": -1.88, "lower_mark_eV": -3.1, "upper_mark_eV": -1.0}, "Zn 3d": {"electrons_per_atom": 10.0, "centre_eV": -7.48, "lower_mark_eV": -7.7, "upper_mark_eV": -7.2}, "Ga 4s": {"electrons_per_atom": 1.4, "centre_eV": -6.92, "lower_mark_eV": -9.1, "upper_mark_eV": -3.1}, "Ga 4p": {"electrons_per_atom": 3.1, "centre_eV": -3.2, "lower_mark_eV": -6.8, "upper_mark_eV": -0.6}}, "states_at_the_fermi_level_per_eV_per_atom": 0.32, "mean_states_per_eV_per_atom_in_ranges_from_the_fermi_level": {"−1.5 to 0 eV": 0.51, "−0.3 to 0 eV": 0.35, "0 to 0.3 eV": 0.3, "0 to 1.5 eV": 0.23}, "shares_at_the_fermi_level_percent": {"Ga 4p": 37, "Ni 3d": 37, "Ga 4s": 4, "Zn 3d": 1, "the rest": 21}, "states_at_the_fermi_level_per_eV_per_atom_of_its_element": {"Ni 3d": 0.48, "Zn 3d": 0.013, "Ga 4s": 0.049, "Ga 4p": 0.48}}, "ground_state": {"method": "r²SCAN", "program": "our DFT code", "energy_above_hull_meV_per_atom": 3, "magnetic_order": "none"}, "notes_on_the_results": {"notes": ["Within 1.5 eV of the Fermi level the density of states, per eV and atom and averaged over about 0.1 eV, is highest (1.61) at the lower end of that range. Within 1.5 eV of the Fermi level it is lowest (0.18) at +1.30 eV."]}, "run_times": {"this_property": ["Our DFT code, r²SCAN single point with density of states (4 atoms, 11×11×11 k-mesh, 20×20×20 k-mesh for the density of states): 24 s on 4 vCPUs (Intel Xeon)."]}}